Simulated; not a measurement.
{"fragment": "CHC(O)CF(O)O", "formula": "C3HO3F", "face": "Cu(111)", "about": "Part of a network of reactions for the thermal atomic layer deposition of Cu on itself. The slab was cut from the crystal at rev-vdW-DF2's lattice (a = 3.608 Å), and is 6.2 Å thick, with its lowest 50% of atoms held. In rev-vdW-DF2's tests of this slab with Cl, CO and an adatom, a finer k-mesh than the energies' moved an energy of adsorption by up to 0.02 eV (1.4%), a wider cell (where the site was the same) by 0.03 eV (2.2%), and more held layers by 0.04 eV (3.0%), where the percentages are of those energies' mean size.", "method": "Plane-wave PAW DFT. rev-vdW-DF2 made the structures and vibrations, from starts that learned potentials proposed, and r²SCAN+rVV10, optB88-vdW and RPBE are single points on those structures. optB88-vdW is close kin to rev-vdW-DF2, so their agreement shows little, and RPBE has no dispersion, so it binds large fragments too weakly. A star marks what is adsorbed. Each fragment is alone in its cell on a clean face, where a film that grows is crowded and rough. Energies are electronic, with no zero-point energy unless they say so. The slab is Cu64, with its lowest 32 atoms held, in a cell of 0.90 nm² by 22.5 Å, with a dipole correction. Its k-mesh is 2×2 shifted for structures and 4×4 shifted for energies, which are extrapolated from a Gaussian smearing of 0.2 eV. Each energy had a search for lower electronic states. rev-vdW-DF2's also tested for a magnet, and the other methods have spin only where it found one. Free molecules and solids were relaxed in rev-vdW-DF2 too, in cells and meshes of their own, and each method has one cutoff for them and the slab. Atoms count as bonded within 1.22 times the sum of their covalent radii plus 0.1 Å, and hollows of different stacking aren't told apart. Wavenumbers are with the slab held still, so by the reduced mass the stretch of a bond to one of its atoms is too low, by up to about half where that atom is much the lighter.", "search": "The learned potential PET-MAD relaxed 112 starts, which were made by docking it at random sites. It then tried 96 changes to the lowest. Another learned potential relaxed 144 more starts. DFT relaxed 5 of the proposed structures.", "known_errors": ["Against 9 binding energies of H, O and small molecules on Ru, Rh and Ir, derived from measurements, the mean absolute error was 0.33 eV (29% of the mean size) in rev-vdW-DF2, 0.49 (43%) in r²SCAN+rVV10, 0.33 (29%) in optB88-vdW and 0.29 (25%) in RPBE. In rev-vdW-DF2, all of them were too strong. RPBE's error is mostly that of NH₃ and two alkanes, which it binds too weakly or not at all. In rev-vdW-DF2, 7 differences between them of over 0.2 eV (0.61 on average) were 25% off, and 100% had the right sign. So rev-vdW-DF2 missed our pass mark (0.2 eV and 25%, with differences under 50% off and 85% right in sign). Trends between faces are barely tested. No measured case had a halogen, a precursor or a large ligand, or was on Mo or a compound.", "A random 75 early fragments were searched again, about three times as hard and from another seed. In rev-vdW-DF2 that found a state over 0.1 eV lower (3% of a mean formation energy) in 6 of them, by at most 0.8 eV. The larger ones among them had had about 50 to 65 starts on PET-MAD, where later ones have 112."], "first_starts_that_became_something_else_on_PET-MAD": {"CHC(O)C(O)O* + F*": 40, "CHC(O)OCFO*": 5, "CHC(O)CFO* + O*": 2, "CHCO* + OCFO*": 2, "others": 4}, "formation_energy_eV": {"reaction": "3 CH4(g) + 3 H2O(g) + HF(g) → CHC(O)CF(O)O* + 9 H2(g)", "rev-vdW-DF2": 6.86, "r²SCAN+rVV10": 6.95, "optB88-vdW": 6.64, "RPBE": 8.93, "range": "2.29 eV, 31% of their mean size (0.31 eV without RPBE)", "signs": "agree"}, "in_rev-vdW-DF2": {"bonded": "C to 2 Cu; O to 3 Cu; O to 2 Cu", "bonds_to_the_slab_Å": {"C1–Cu(s)": [1.98, 1.99], "O6–Cu(s)": [2.01, 2.12, 2.17], "O7–Cu(s)": [2.01, 2.11]}, "own_bonds_Å": {"C1–H2": 1.1, "C1–C3": 1.48, "C3–O4": 1.22, "C3–C5": 1.58, "C5–O6": 1.4, "C5–O7": 1.39, "C5–F8": 1.37}, "bader_charge_e": -1.66, "bader_charges_e": {"C1": -0.45, "H2": 0.06, "C3": 0.97, "O4": -1.02, "C5": 1.54, "O6": -1.07, "O7": -1.07, "F8": -0.62}, "work_function_eV": {"clean": 5.02, "with_it": 6.3}, "d_band_centre_of_the_bonded_atoms_when_clean_eV": -2.44, "largest_move_of_a_slab_atom_Å": 0.21, "wavenumbers_cm-1": "55 96 103 138 191 264 296 302 377 404 470 512 558 586 659 702 779 862 959 1026 1093 1150 1635 2916", "poses_and_their_eV_above_it_on_the_structures_mesh": [["C to 2 Cu; O to 3 Cu; O to 2 Cu", 0.0], ["C to 2 Cu; O to 2 Cu (×2)", 0.05], ["C to 3 Cu; O to 2 Cu; O to 1 Cu", 0.08], ["C to 3 Cu; O to 1 Cu; O to 2 Cu", 0.14], ["C to 3 Cu; C to 1 Cu; O to 1 Cu (×2); O to 2 Cu", 0.23]], "structure_Å": "C1 0.00 0.00 1.59; H2 -0.83 -0.48 2.15; C3 0.95 0.50 2.61; O4 0.75 0.34 3.80; C5 2.25 1.26 2.16; O6 1.89 2.38 1.39; O7 3.09 0.40 1.45; F8 2.93 1.70 3.26; Cu(s) 0.44 -1.23 0.10; Cu(s) -0.86 1.04 0.13; Cu(s) 1.64 0.99 -0.19; Cu(s) 0.40 3.27 0.08; Cu(s) 3.07 3.28 0.05; Cu(s) 2.99 -1.22 0.09; Cu(s) 4.36 1.06 0.04"}, "run_times": ["a search for a fragment's poses with the learned potential PET-MAD (72 atoms): 712 s on 16 vCPUs (AMD EPYC).", "relaxations with a learned potential, and not DFT (72 atoms): 33 s on one shared H100.", "rev-vdW-DF2 relaxation of a slab, 6 runs (64 to 72 atoms): 33 to 308 s each on 16 vCPUs (AMD EPYC, Intel Xeon).", "rev-vdW-DF2 single point on a slab, with a search for lower electronic states, 4 runs (64 to 72 atoms): 61 to 459 s each on 16 vCPUs (AMD EPYC, Intel Xeon).", "r²SCAN+rVV10 single point on a slab, with a search for lower electronic states, 2 runs (64 to 72 atoms): 156 to 315 s each on 16 vCPUs (AMD EPYC, Intel Xeon).", "optB88-vdW single point on a slab, with a search for lower electronic states, 2 runs (64 to 72 atoms): 51 to 177 s each on 16 vCPUs (AMD EPYC, Intel Xeon).", "RPBE single point on a slab, with a search for lower electronic states, 2 runs (64 to 72 atoms): 42 to 61 s each on 16 vCPUs (AMD EPYC).", "rev-vdW-DF2 force constants of an adsorbate by finite differences in the DFT code, 2 runs (72 atoms): 229 to 437 s each on 16 vCPUs (AMD EPYC, Intel Xeon)."]}